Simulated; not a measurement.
{"material": "amorphous SiO₂/largely crystalline HfO₂ with an oxide layer of 50% Al and 50% Dy, at 3.6×10¹⁴ cations/cm²", "family": "thinner and thicker dipole layers between amorphous silica and largely crystalline hafnia", "design": {"dopant": "Al", "codopant": "Dy", "share": 50, "cations": 4}, "added_cations_1e14_per_cm2": {"Al": 1.81, "Dy": 1.81}, "method": "Learned potentials made this structure. NEP89 quenched the two films, and PET-MAD relaxed them, and then, with every mass set to 25 u, melted the middle of the stack at 5000 K, held it at 3200 K for 4.5 ps, cooled it to 1400 K in 9 ps and then to 100 K, and relaxed it. r²SCAN in our DFT code at 500 eV (PAW, Γ point, dipole correction) then relaxed it for up to 12 steps, towards 0.12 eV/Å. Atoms tagged 0 stayed where the potentials put them, and those tagged 2 moved as one body. The undoped stacks' and crystalline oxides' values were calculated beforehand in our DFT code, with the same PAW files. A threshold shift is the vacuum step of a blank, which is the same stack with a layer of HfO₂, less this stack's. The learned potential is poor for open 4f shells, so it melted Y in place of Dy, and only the DFT relaxation tells the two apart. There Dy is trivalent, with its 4f electrons held in the core, so their levels are left out of the gap. The blank's layer has as many cations as this one. What HSE06 adds to the blank is taken from a blank with eight. No cell was tested for whether bonds still join the silica to the hafnia.", "check_against_measurements": "At this dose the method failed its check. With La, Al and Y, mean shifts from the blank were 0.165 V off, where predicting no shift gives 0.166, though the three came out in the measured order. From the stack with no layer, which wasn't the check's zero, they were 0.05 V off. The measured values were interpolated or scaled from other doses, and the other elements and quantities are unchecked at this one. Measured with Al alone, in other stacks: +40 mV for each 10¹⁴/cm² (Suarez-Segovia et al., IEEE Electron Device Letters), and +0.12 V for 0.56 nm of its oxide (Zheng et al., IEEE Transactions on Electron Devices, 2022). Measured with Dy alone, in other stacks: about −0.25 V from a 1 nm cap, of which an unknown share reached the interface (Van Elshocht et al., Journal of Vacuum Science and Technology B 27, 209, 2009).", "limits": "There is no silicon channel, gate metal or fixed charge, and the layer was put at the interface by hand. The potentials have no explicit long-range electrostatics. PET-MAD's energies favour large dipoles more than r²SCAN's do, so it probably exaggerates differences between layers. The slab's free faces can set its gap. The melt's height is fixed by an assumed volume for each oxide, which the added thickness mostly repeats.", "note": "This is one small glass. Its step scatters from glass to glass by 0.6 to 1.2 V, depending on the layer, so only the mean of many is a prediction. A state's shares are as our DFT code divides it among the atoms, and another division would give other shares.", "caution": "Some of these results are doubtful; see the notes after them.", "zero_of_the_shifts": "The blank only adds HfO₂ to HfO₂, which should shift nothing, yet its vacuum step lies 0.21 ± 0.05 V from that of the stack with no layer, for an unknown cause. So the zero of these shifts is unsure by about that much, and those from the blank were mostly more negative than the measured ones. This layer's mean shift is negative from the blank and positive from the stack with no layer, so the calculation doesn't show which way it moves a threshold.", "threshold_shift_of_all_cells_V": {"mean": -0.112, "standard_error": 0.088, "cells": 124, "mean_from_the_stack_with_no_layer": 0.103}, "r2SCAN": {"vacuum_step_hafnia_less_silica_eV": -1.324, "slab_gap_eV": 3.955, "highest_filled_state_shares": {"Si": 0.0, "O": 0.95, "Hf": 0.02, "Al": 0.0, "Dy": 0.02}, "lowest_empty_state_shares": {"Si": 0.0, "O": 0.39, "Hf": 0.61, "Al": 0.0, "Dy": 0.0}, "threshold_shift_V": -0.635, "largest_force_left_eV_per_angstrom": 0.032, "dopants": {"Al": {"effective_coordination_number": 4.92, "oxygen_bond_angstrom": 1.853, "share_of_its_oxygens_on_Si": 0.1, "share_of_its_oxygens_on_Hf": 0.9}, "Dy": {"effective_coordination_number": 4.8, "oxygen_bond_angstrom": 2.245, "share_of_its_oxygens_on_Si": 0.09, "share_of_its_oxygens_on_Hf": 0.91}}, "Si_O_Si_bridges": 45, "oxygens_on_one_Si": 6, "O_O_bonds": 0}, "structure_from_the_learned_potentials": {"cell_angstrom": [10.5, 10.5, 28.0], "elements": "Si Si Si O Si O Si O O O O Si Si Si Si O O Si O Si Si O O Si O Si O O Si O O Si O Si O Si Si O Si Si Si O O O O O O O O Si O O O O Si O O O O O O O O O O O O O O O O O O Hf Hf O O O O O O O O O Hf O O O O O O O O Hf O O O Hf O Hf O O Hf O Hf Hf Hf O O O Hf O O Hf Hf O O Hf O O Hf Hf O O O Hf Hf O O Hf Hf O Hf O O O O Hf Hf O O Hf O O Al O O O O O Al Dy O Dy", "tags": "1011110001110111010111011010011010000100011100000101010010010000010101112111121121112221222121112212112211222222221122221121211112112121121212211111111111", "positions_angstrom": [[3.42, 8.605, 12.857], [4.583, 10.281, 6.335], [4.456, 6.404, 10.762], [0.43, 1.806, 10.577], [0.329, 8.863, 11.987], [8.167, 3.818, 10.32], [7.96, 3.932, 8.721], [3.571, 0.845, 5.577], [2.392, 4.998, 7.839], [9.608, 2.947, 16.777], [5.742, 6.839, 9.882], [8.924, 6.542, 12.217], [2.43, 1.911, 6.094], [3.78, 1.226, 12.849], [4.311, 3.243, 10.576], [2.874, 0.746, 10.024], [4.439, 0.126, 7.938], [1.982, 1.819, 10.877], [9.932, 1.533, 7.593], [8.312, 3.719, 11.934], [9.657, 1.117, 11.296], [4.26, 7.496, 11.949], [4.771, 2.489, 9.116], [7.408, 6.531, 14.675], [4.729, 4.758, 11.033], [3.667, 1.329, 8.74], [3.101, 6.46, 9.928], [2.744, 3.464, 5.666], [8.448, 7.494, 6.892], [9.276, 4.954, 12.356], [2.213, 1.409, 12.422], [3.612, 7.319, 6.622], [1.912, 8.871, 12.274], [7.721, 10.218, 6.154], [0.664, 5.128, 5.973], [2.115, 6.365, 8.671], [6.062, 6.389, 8.361], [8.976, 2.222, 12.286], [2.249, 4.91, 6.214], [8.604, 1.15, 8.447], [9.87, 1.815, 5.99], [2.667, 3.254, 10.543], [0.106, 8.708, 10.374], [8.812, 6.813, 10.592], [9.361, 3.34, 5.652], [0.924, 1.578, 5.525], [7.606, 2.42, 8.262], [9.434, 7.773, 8.17], [8.337, 8.736, 5.851], [9.98, 7.405, 9.619], [4.711, 6.505, 7.5], [4.705, 2.181, 11.805], [7.852, 10.403, 7.766], [10.07, 10.353, 12.292], [9.651, 4.77, 6.396], [9.295, 4.494, 7.968], [0.654, 6.335, 9.341], [6.132, 10.405, 5.808], [3.072, 6.178, 5.566], [6.9, 3.795, 12.689], [4.128, 8.732, 6.036], [7.008, 7.414, 7.586], [8.808, 6.131, 6.061], [6.715, 4.896, 8.35], [2.352, 7.602, 7.632], [10.088, 7.598, 12.688], [8.712, 0.802, 5.41], [3.377, 7.963, 14.312], [2.51, 1.845, 7.721], [8.753, 0.742, 10.016], [7.556, 6.84, 13.045], [1.107, 1.632, 15.447], [8.744, 1.71, 22.516], [3.088, 6.94, 18.413], [8.739, 0.011, 18.372], [6.858, 3.664, 17.575], [4.68, 1.703, 18.87], [8.714, 3.46, 20.562], [2.233, 8.861, 18.048], [4.379, 6.876, 16.72], [1.059, 8.696, 22.59], [0.244, 9.231, 14.955], [7.421, 8.908, 18.317], [6.322, 2.486, 15.268], [4.868, 5.198, 21.046], [8.747, 8.702, 22.526], [8.711, 10.449, 20.57], [6.851, 7.899, 15.39], [5.988, 3.451, 20.75], [3.498, 1.702, 22.528], [8.716, 6.96, 20.561], [3.917, 2.157, 14.172], [0.744, 6.954, 20.761], [3.046, 3.506, 18.486], [4.116, 10.133, 12.883], [9.409, 5.193, 18.734], [3.499, 8.693, 22.516], [7.458, 6.951, 22.143], [10.028, 1.761, 18.959], [10.124, 5.206, 21.048], [1.076, 4.447, 14.572], [4.164, 3.485, 16.797], [7.452, 3.456, 22.142], [3.464, 6.931, 20.568], [8.593, 7.12, 18.494], [3.542, 10.481, 18.462], [10.124, 8.701, 21.059], [3.458, 10.455, 20.572], [3.459, 3.442, 20.563], [3.497, 5.189, 22.522], [10.124, 1.703, 21.055], [1.057, 1.704, 22.585], [1.054, 5.204, 22.58], [7.455, 10.453, 22.15], [5.587, 5.062, 17.079], [7.44, 1.551, 18.728], [0.736, 3.453, 20.764], [2.208, 10.449, 22.16], [6.308, 8.699, 22.574], [0.737, 10.451, 20.776], [5.491, 3.702, 14.068], [2.357, 3.243, 15.24], [6.303, 5.202, 22.572], [9.75, 7.231, 16.92], [8.744, 5.21, 22.513], [8.619, 3.284, 18.465], [5.932, 8.445, 17.082], [6.804, 6.538, 17.745], [4.986, 10.35, 16.951], [2.207, 6.945, 22.153], [0.624, 8.61, 16.749], [2.094, 5.311, 18.794], [4.867, 1.703, 21.052], [9.908, 8.742, 18.944], [6.305, 1.708, 22.575], [7.784, 0.409, 16.495], [4.638, 8.565, 18.884], [4.875, 8.697, 21.05], [6.204, 1.599, 17.081], [5.983, 10.452, 20.766], [6.209, 5.395, 15.029], [2.208, 3.449, 22.151], [5.99, 6.948, 20.752], [4.598, 5.18, 18.86], [0.622, 1.876, 17.293], [3.727, 4.915, 14.641], [8.723, 5.78, 15.12], [2.182, 1.449, 18.196], [1.838, 6.794, 16.397], [1.535, 3.554, 17.097], [3.233, 6.535, 15.276], [10.44, 5.154, 16.228], [10.371, 0.105, 17.108], [9.752, 0.562, 15.003]]}, "structure_after_r2SCAN": {"cell_angstrom": [10.5, 10.5, 28.0], "elements": "Si Si Si O Si O Si O O O O Si Si Si Si O O Si O Si Si O O Si O Si O O Si O O Si O Si O Si Si O Si Si Si O O O O O O O O Si O O O O Si O O O O O O O O O O O O O O O O O O Hf Hf O O O O O O O O O Hf O O O O O O O O Hf O O O Hf O Hf O O Hf O Hf Hf Hf O O O Hf O O Hf Hf O O Hf O O Hf Hf O O O Hf Hf O O Hf Hf O Hf O O O O Hf Hf O O Hf O O Al O O O O O Al Dy O Dy", "tags": "1011110001110111010111011010011010000100011100000101010010010000010101112111121121112221222121112212112211222222221122221121211112112121121212211111111111", "positions_angstrom": [[3.587, 8.634, 12.842], [4.583, 10.281, 6.335], [4.485, 6.4, 10.742], [0.536, 1.8, 10.63], [0.503, 8.85, 11.948], [8.23, 3.81, 10.3], [7.96, 3.932, 8.721], [3.571, 0.845, 5.577], [2.392, 4.998, 7.839], [10.117, 2.884, 16.7], [5.757, 6.87, 9.863], [9.139, 6.5, 12.179], [2.43, 1.911, 6.094], [3.991, 1.244, 12.824], [4.377, 3.254, 10.564], [2.911, 0.75, 10.042], [4.439, 0.126, 7.938], [2.082, 1.829, 10.946], [9.932, 1.533, 7.593], [8.468, 3.705, 11.895], [9.752, 1.084, 11.283], [4.346, 7.483, 11.935], [4.771, 2.489, 9.116], [7.805, 6.488, 14.675], [4.804, 4.769, 10.979], [3.667, 1.329, 8.74], [3.113, 6.461, 9.926], [2.744, 3.464, 5.666], [8.448, 7.494, 6.892], [9.494, 4.908, 12.27], [2.396, 1.445, 12.488], [3.612, 7.319, 6.622], [2.08, 8.894, 12.251], [7.721, 10.218, 6.154], [0.664, 5.128, 5.973], [2.115, 6.365, 8.671], [6.062, 6.389, 8.361], [9.078, 2.2, 12.261], [2.249, 4.91, 6.214], [8.604, 1.15, 8.447], [9.87, 1.815, 5.99], [2.736, 3.271, 10.602], [0.237, 8.702, 10.336], [8.892, 6.838, 10.594], [9.361, 3.34, 5.652], [0.924, 1.578, 5.525], [7.606, 2.42, 8.262], [9.434, 7.773, 8.17], [8.337, 8.736, 5.851], [10.03, 7.425, 9.601], [4.711, 6.505, 7.5], [4.842, 2.163, 11.721], [7.852, 10.403, 7.766], [10.216, 10.324, 12.264], [9.651, 4.77, 6.396], [9.295, 4.494, 7.968], [0.656, 6.31, 9.322], [6.132, 10.405, 5.808], [3.072, 6.178, 5.566], [7.07, 3.832, 12.662], [4.128, 8.732, 6.036], [7.008, 7.414, 7.586], [8.808, 6.131, 6.061], [6.715, 4.896, 8.35], [2.352, 7.602, 7.632], [10.314, 7.549, 12.637], [8.712, 0.802, 5.41], [3.649, 8.032, 14.318], [2.51, 1.845, 7.721], [8.835, 0.735, 10.005], [7.809, 6.775, 13.054], [1.657, 1.649, 15.441], [9.398, 1.726, 22.454], [3.658, 6.969, 18.378], [9.367, -0.0, 18.328], [7.414, 3.634, 17.566], [5.315, 1.719, 18.776], [9.368, 3.477, 20.499], [2.844, 8.903, 17.942], [4.908, 6.883, 16.673], [1.714, 8.712, 22.527], [0.746, 9.274, 14.886], [8.03, 8.928, 18.27], [6.732, 2.465, 15.278], [5.523, 5.214, 20.984], [9.402, 8.718, 22.463], [9.366, 10.465, 20.507], [7.33, 7.88, 15.378], [6.643, 3.467, 20.687], [4.153, 1.718, 22.466], [9.371, 6.976, 20.498], [4.268, 2.15, 14.146], [1.398, 6.97, 20.698], [3.595, 3.563, 18.433], [4.302, 10.148, 12.824], [9.981, 5.205, 18.592], [4.154, 8.709, 22.454], [8.112, 6.967, 22.08], [10.666, 1.791, 18.898], [10.778, 5.222, 20.985], [1.448, 4.433, 14.531], [4.626, 3.685, 16.695], [8.107, 3.472, 22.08], [4.119, 6.948, 20.506], [9.193, 7.148, 18.434], [4.134, 10.505, 18.4], [10.778, 8.717, 20.996], [4.113, 10.471, 20.509], [4.114, 3.458, 20.5], [4.152, 5.205, 22.46], [10.779, 1.72, 20.992], [1.712, 1.72, 22.522], [1.709, 5.22, 22.518], [8.11, 10.469, 22.088], [6.186, 5.079, 17.118], [8.076, 1.532, 18.697], [1.391, 3.47, 20.701], [2.863, 10.465, 22.097], [6.963, 8.715, 22.511], [1.392, 10.467, 20.714], [5.812, 3.702, 14.141], [2.785, 3.319, 15.221], [6.957, 5.218, 22.509], [10.258, 7.3, 16.8], [9.399, 5.226, 22.45], [9.204, 3.278, 18.406], [6.497, 8.456, 17.081], [7.376, 6.564, 17.75], [5.58, 10.343, 16.909], [2.862, 6.962, 22.09], [1.206, 8.612, 16.638], [2.67, 5.344, 18.787], [5.522, 1.719, 20.989], [10.542, 8.736, 18.883], [6.96, 1.725, 22.513], [8.404, 0.396, 16.442], [5.232, 8.579, 18.841], [5.53, 8.713, 20.987], [6.821, 1.557, 17.053], [6.638, 10.468, 20.703], [6.61, 5.375, 15.069], [2.862, 3.466, 22.088], [6.644, 6.964, 20.689], [5.173, 5.204, 18.847], [1.2, 1.88, 17.267], [4.104, 4.975, 14.493], [9.128, 5.735, 15.092], [2.799, 1.487, 18.133], [2.345, 6.764, 16.392], [2.012, 3.592, 17.104], [3.722, 6.565, 15.244], [10.883, 5.181, 16.197], [10.984, 0.106, 17.074], [10.275, 0.633, 15.006]]}, "notes_on_the_results": {"known_limit": "Where our DFT code holds a lanthanide's 4f shell in the core, it uses pslibrary's PAW files with an added f projector. That projector was set by agreement with VASP, so a repeat in VASP isn't wholly independent. "}, "run_times": ["melt and quench of 2 cells with the learned potential PET-MAD, 64 runs (154 atoms): 1,965 to 4,939 s each on 4 vCPUs (AMD EPYC, Intel Xeon).", "r²SCAN relaxation in our DFT code, 126 runs (154 atoms): 100 to 594 s each on 16 vCPUs (AMD EPYC, Intel Xeon).", "HSE06 single point in our DFT code, 4 runs (154 atoms): 413 to 609 s each on 16 vCPUs (AMD EPYC)."]}